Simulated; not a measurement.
{"formula": "Sr2Ag6Zn", "space_group": "P-3m1", "property": "plasma frequency and Fermi velocity", "method": {"name": "r²SCAN", "program": "The DFT code and BoltzTraP2 26.3.1", "known_error": "In our tests on 28 metals, its plasma frequencies missed the measured ones by 13% in the median and were mostly too high, most of all in the magnets Fe and FeSn, at 1.7 and 2.6 times the measured."}, "notes": ["BoltzTraP2 interpolated the bands from 6569 irreducible k-points. The sums over the Fermi surface are at 300 K, without spin–orbit coupling. The plasma frequency is Drude's, unscreened. All electrons are taken to have one mean free path λ, which isn't calculated. Correlations that make electrons heavier are left out."], "structure": {"cell": {"a": 6.079, "c": 6.207}, "sites": [["Sr", "2d", "1/3", "2/3", 0.1533], ["Ag", "6i", 0.1736, 0.8264, 0.6748], ["Zn", "1a", 0, 0, 0]], "relaxed_in": "r²SCAN", "starting_structure": "a calculated one from the Alexandria database"}, "values": {"plasma_frequency_eV": 3.9, "rms_fermi_velocity_1e5_m_per_s": 6.15, "resistivity_times_mean_free_path_1e-16_ohm_m2": 23.3, "lowest_plasma_frequency_eV": 3.89, "highest_plasma_frequency_eV": 3.93, "resistivity_times_mean_free_path_along_best_axis_1e-16_ohm_m2": 20.6, "resistivity_times_mean_free_path_along_worst_axis_1e-16_ohm_m2": 24.9}, "ground_state": {"method": "r²SCAN", "program": "dft", "energy_above_hull_meV_per_atom": 58, "magnetic_order": "none"}, "notes_on_the_results": {"notes": ["The plasma frequency is 3.89 eV in the ab plane and 3.93 along c, with a root mean square of 3.90. On their own k-mesh, these sums have 0.34 states per eV and atom at the Fermi level.", "The resistivity times λ is 24.9 × 10⁻¹⁶ Ω m² in the ab plane and 20.6 along c, with a harmonic mean of 23.3."]}, "run_times": {"this_property": ["r²SCAN single point with band energies (9 atoms, 336 k-points, bands at 62 k-points): 14 s on 4 vCPUs (AMD EPYC).", "r²SCAN single point with band energies, 18 runs (9 atoms, 336 k-points): from 13 s (bands at 131 k-points) to 41 s (bands at 939 k-points) on 16 vCPUs, summing to 7.0 min.", "BoltzTraP2, band interpolation and Boltzmann transport, 5 runs (9 atoms, 6 bands): from 7 s (62 irreducible k-points) to 36 s (2,083 irreducible k-points) on 4 vCPUs (Intel Xeon), summing to 77 s.", "BoltzTraP2, band interpolation and Boltzmann transport (9 atoms, 6 bands, 6,569 irreducible k-points): 3.1 min on 32 vCPUs (Intel Xeon).", "Together these used 3.6 vCPU-hours."]}}